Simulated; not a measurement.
{"property": "migration barrier of a dopant or an impurity", "host": "WSe2", "host_structure": "bulk 2H", "guest": "Pt", "defect": "interstitial Pt", "charge": 0, "unpaired_electrons": 0, "choice_of_charge": "A rough first look in r²SCAN tried the charges +2, +1 and 0. This one was taken as the lowest of those over part of the gap. It needn't be the stable one at a given Fermi level.", "definition": "The highest point of the lowest path that was found on which the guest can travel without end in at least one direction, counted from the defect's lowest form (a form is a relaxed local minimum), at a fixed charge and spin. As for diffusion in equilibrium, the path needn't pass through that form, though a guest that starts there has to get out of it first. The guest may take a host atom's site while that atom stays beside it (within 3.3 Å for the lowest form, unless the path has a lower one, and about 4.7 Å on the way, or 0.3 Å more in the larger cell). It leaves out the energy to form the defect, and any trapping at others.", "method": "Plane-wave PAW DFT in our DFT code, on the host's measured lattice (Schutte et al., 1987, doi:10.1016/0022-4596(87)90057-0), with the supercell fixed and all atoms free, but for one far atom in each layer, whose two coordinates along the layer were fixed to keep the layers in register. Forms were relaxed from many starts and joined by climbing-image elastic bands, in r²SCAN at 420 eV, in 72 sites with one mean-value k-point. The search then went on from its low forms and hops in 192 sites with one mean-value k-point. In all it took 80 relaxations and 47 bands in r²SCAN. r²SCAN's barrier is from single points on the deciding structures, at 520 eV with 2×2×2 k-points. HSE06's adds to each of those the change from r²SCAN to HSE06 in the 72-site cell, where both relaxed the forms and the bands. HSE06 had no search of its own. The barrier has no spin polarisation. Single points at 420 eV, with the searches' k-points, then tested the lowest form and the highest saddle against r²SCAN's triplet and, if that lay under 2.5 eV above, against a start with opposite spins. Warnings about magnetism can come from those. There is no zero-point, thermal, spin–orbit or added dispersion term.", "known_errors": "Against measured barriers of interstitials, r²SCAN missed 13 in covalent semiconductors, mostly silicon, by 0.11 eV on average (at worst 0.75 too low); 5 of H, Li and He in TiO₂, SnO₂ and In₂O₃ by 0.42 eV on average (at worst 1.15 too low); and 10 loosely measured ones, most in nitrides, by 0.43 eV on average (at worst 1.15 too low). HSE06 did about as well. None was of a halogen or in HfO₂, ZrO₂ or Al₂O₃, and a measured barrier can include trapping or be along a harder direction. The search can miss a lower form or path. A second one, with other random starts and twice the effort, moved 3 of 97 barriers by over 0.1 eV. VASP, on the same structures, came within 0.02 eV of 18 r²SCAN barriers of closed-shell defects in hosts with a gap, on average, and 0.11 at worst.", "migration_barrier_eV": {"r2SCAN": 1.16, "HSE06": 1.14}, "r2SCAN_barrier_is_for_travel": "within the (0 0 1) plane", "directions": {"about": "These are r²SCAN's as relaxed, and those by extent count from form A. Directions and planes are in the conventional cell, and stand for their equivalents, which together may span more dimensions than one path does. All but the lowest had a lighter search, and so are upper bounds.", "r2SCAN_barriers_by_extent_of_travel_eV": {"within the (0 0 1) plane": 1.16}}, "path": {"about": "Structures and energies here are r²SCAN's as relaxed, before the final single points, and energies count from form A. A letter stands for all of a form's copies by symmetry, and a hop may be taken either way. Up to five of the lowest forms are listed, with those on the path. Other atoms than those named may lie well off their sites.", "forms": {"A": {"r2SCAN_energy_eV": 0.0, "is": "Pt between the sites. Nearest to the guest are 4 Se at 2.29 to 2.40 Å and 1 W at 2.79 Å."}, "B": {"r2SCAN_energy_eV": 0.83, "is": "Pt between the sites. Nearest to the guest are 6 Se at 2.55 Å."}, "C": {"r2SCAN_energy_eV": 3.8, "is": "Pt 0.7 Å from a site of Se, with a displaced Se atom 2.1 Å from it. Nearest to the guest are 1 Se at 2.15 Å and 3 W at 2.48 to 2.49 Å."}, "D": {"r2SCAN_energy_eV": 4.0, "is": "Pt between the sites, with a displaced W atom 2.4 Å from it. Nearest to the guest are 4 Se at 2.39 to 2.51 Å and 3 W at 2.41 to 2.63 Å."}, "E": {"r2SCAN_energy_eV": 4.01, "is": "Pt between the sites. Nearest to the guest are 4 Se at 2.38 to 2.59 Å and 3 W at 2.55 to 2.57 Å."}}, "hops": [{"hop": 1, "between": ["A", "B"], "largest_moves": "Pt by 1.9 Å", "r2SCAN_energies_along_it_eV": [0.0, 0.42, 1.16, 0.96, 0.83], "is_the_highest": true}], "a_sequence_of_hops_that_repeats": [1, 1], "at_the_highest_saddle": "Nearest to the guest are 3 Se at 2.32 to 2.39 Å.", "in_HSE06": "Its value is from another path than this one, which comes close in r²SCAN."}, "r2SCAN_as_relaxed_by_sites_in_the_supercell_eV": {"72": 1.21, "192": 1.16, "72, for the larger cell's form and saddle": 1.21}, "structures": {"about": "The cells are the host's measured ones. The atoms are those within 4.5 Å of the guest, in Å from it, as r²SCAN relaxed them. The saddle needn't lie beside the lowest form.", "space_group": "P6_3/mmc (194)", "conventional_cell_ang": [[3.282, 0.0, 0.0], [-1.641, 2.842, 0.0], [0.0, 0.0, 12.96]], "supercell_ang": [[13.128, 0.0, 0.0], [-6.564, 11.369, 0.0], [0.0, 0.0, 25.92]], "lowest_form": ["Pt 0.00 0.00 0.00", "Se 0.00 0.00 2.29", "Se -1.81 -1.04 -1.18", "Se 0.01 2.10 -1.18", "Se 1.82 -1.04 -1.18", "W 0.00 0.00 -2.79", "Se -3.26 -0.01 2.09", "Se -1.63 -2.82 2.09", "Se -1.62 2.83 2.09", "Se 1.64 -2.82 2.09", "Se 1.63 2.83 2.09", "Se 3.27 -0.01 2.09", "Se 0.00 -3.79 -1.19", "Se -3.28 1.90 -1.19", "Se 3.29 1.90 -1.19", "W -1.68 -0.97 3.82", "W 0.01 1.95 3.81", "W 1.69 -0.97 3.81", "W -1.64 -2.88 -2.88", "W -3.31 0.02 -2.88", "W 1.65 -2.88 -2.88", "W -1.67 2.86 -2.88", "W 1.68 2.87 -2.88", "W 3.32 0.02 -2.88"], "highest_saddle": ["Pt 0.00 0.00 0.00", "Se -0.01 1.20 1.98", "Se 1.74 0.16 -1.63", "Se -1.74 0.15 -1.63", "Se 1.62 -1.63 1.80", "Se -1.63 -1.63 1.80", "Se 0.00 -2.62 -1.59", "Se 0.00 3.02 -1.55", "W 0.00 1.14 -3.24", "Se 3.25 1.16 1.79", "Se -3.26 1.16 1.79", "W 1.68 0.22 3.53", "W -1.69 0.22 3.53", "W 1.65 -1.72 -3.27", "W -1.66 -1.72 -3.27", "W 0.00 -2.61 3.46", "Se 3.27 -2.64 -1.55", "Se -3.28 -2.64 -1.55"]}, "warnings_in_any_run_including_those_set_aside": {"cutoff_below_recommended": "The cutoff of 420 eV is below the recommended 500 eV.", "lost_moment": "An atom or the cell lost its initial magnetic moment.", "changed_spin": "The magnetic moment of an atom or the cell changed by 0.2 Bohr magnetons between two SCF runs.", "neb_end_point": "The last end point has a residual force of 0.0517 eV/Å, so the barrier from this end point is underestimated.", "neb_electronic_states": "The barrier may be based on energies from two different electronic states."}, "run_times": ["a first look at one charge, with several r²SCAN relaxations side by side, in our DFT code (73 atoms): 933 s on 16 vCPUs (AMD EPYC).", "a stretch of the search, which is many r²SCAN relaxations and elastic bands, in our DFT code, 2 runs (73 atoms): 3,223 to 6,402 s each on 16 vCPUs (AMD EPYC).", "r²SCAN single point, in our DFT code, 2 runs (73 atoms): 34 to 35 s each on 16 vCPUs (AMD EPYC).", "a stretch of the search, which is many r²SCAN relaxations and elastic bands, in our DFT code (193 atoms): 3,733 s on 32 vCPUs (AMD EPYC).", "r²SCAN single point, at the higher cutoff and on the finer mesh, in our DFT code, 3 runs (193 atoms): 565 to 656 s each on 16 vCPUs (AMD EPYC).", "relaxations in r²SCAN and then in HSE06, in our DFT code (73 atoms): 189 s on 16 vCPUs (AMD EPYC).", "elastic bands in r²SCAN and then in HSE06, with their ends' relaxations, in our DFT code, 2 runs (73 atoms): 674 to 785 s each on 16 vCPUs (AMD EPYC).", "HSE06 single point, in our DFT code (73 atoms): 142 s on 16 vCPUs (AMD EPYC).", "r²SCAN single points that test a closed shell against spin-polarised states, in our DFT code (193 atoms): 716 s on 32 vCPUs (Intel Xeon).", "r²SCAN and HSE06 single points that test a closed shell against spin-polarised states, in our DFT code, 2 runs (73 atoms): 563 to 680 s each on 16 vCPUs (AMD EPYC)."]}